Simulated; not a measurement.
{"formula": "VO2", "space_group": "Cc", "property": "effective masses", "method": {"name": "r²SCAN+U without spin–orbit coupling or phonons, as the bare bands' conductivity masses, averaged over each edge's carriers at 300 K", "program": "The DFT code and BoltzTraP2 26.3.1"}, "notes": ["A carrier's mass is the harmonic mean over directions.", "The distance to the next band is the least at one k-point, among the states within 0.1 eV of the edge.", "A density-of-states mass is that of one band with both spins which would hold as many carriers.", "The moments are held in their order, which a real crystal may have lost at 300 K. Another order, even of nearly the same energy, can halve or double a heavy mass.", "These masses can depend strongly on the U, and with the same U two codes differed by a quarter in one of our tests. Real carriers in such a crystal may hop as small polarons, which are left out.", "Coordinates of k are in the reciprocal axes of the conventional cell.", "The remaining notes are on the crystal's structure and ground state.", "r²SCAN+U can choose the wrong magnetic order, or give one to a crystal that really has none.", "A U can give moments to a compound with one d electron that really has none, as it does the metal SrVO₃, and VO₂, whose ions really pair."], "caution": "Some of these results are doubtful; see the notes after them.", "values": {"electron_mass_mₑ": 2.0, "electron_masses_by_direction_mₑ": {"along b": 1.2, "along [10−1]": 1.6, "at 26° from [101]": 36}, "electron_density_of_states_mass_mₑ": 4.4, "effective_density_of_conduction_states_at_300_K_per_cm3": 2.3e+20, "conduction_bottom_at": "near k = (0, 0.57, 0)", "distance_to_the_next_conduction_band_of_its_spin_eV": 0.15, "distance_to_the_conduction_bottom_of_the_other_spin_eV": 0.87, "hole_mass_mₑ": 4.9, "hole_masses_by_direction_mₑ": {"along b": 3.0, "at 17° from a": 4.5, "at 17° from the normal to the ab plane": 17}, "hole_density_of_states_mass_mₑ": 3.6, "effective_density_of_valence_states_at_300_K_per_cm3": 1.7e+20, "valence_top_at": "zone-boundary point k = (0, 1, 0)", "distance_to_the_next_valence_band_of_its_spin_eV": 0.0, "distance_to_the_valence_top_of_the_other_spin_eV": 1.68}, "structure": {"cell": {"a": 5.531, "b": 8.154, "c": 9.052, "beta": 91.67}, "sites": [["V", "4a", 0, 0.0716, 0], ["V", "4a", 0.0132, 0.4318, 0.9934], ["V", "4a", 0.24, 0.2387, 0.2544], ["O", "4a", 0.0513, 0.2528, 0.8625], ["O", "4a", 0.1734, 0.0766, 0.37], ["O", "4a", 0.1848, 0.4174, 0.3799], ["O", "4a", 0.3185, 0.0775, 0.0889], ["O", "4a", 0.3222, 0.4198, 0.0937], ["O", "4a", 0.4518, 0.2496, 0.6291]], "relaxed_in": "r²SCAN+U (U = 1 eV on V)", "starting_structure": "a calculated one from the Alexandria database"}, "ground_state": {"method": "r²SCAN+U", "program": "dft", "energy_above_hull_meV_per_atom": 80, "magnetic_order": "ferromagnetic"}, "notes_on_the_results": {"notes": ["HSE06 puts the conduction bottom at zone-boundary point k = (0.5, 0.5, −0.5), so the electrons' masses may differ from these.", "HSE06 puts the valence top at zone-boundary point k = (0.5, 0.5, −0.5), so the holes' masses may differ from these.", "The gap of these bands, 0.63 eV, is well under HSE06's, 2.11, but HSE06 can overstate the gaps of such compounds, so either may be the nearer.", "The remaining notes are on the crystal's structure and ground state.", "The crystal lies 80 meV per atom above another structure of this formula, one from our own calculations in space group P2_1/c.", "Another structure of this formula, a measured one (COD 3000344) in space group P2_1/c, lies 71 meV per atom below the crystal."], "on_the_method": {"known_error": "We have no test on magnets or on bands as narrow as its holes', whose masses depend strongly on the functional and the U, and whose real carriers often hop as small polarons."}}, "run_times": {"this_property": ["r²SCAN+U single point with band energies, 5 runs (18 atoms, 192 k-points, spin-polarised): from 30 s (bands at 84 k-points) to 73 s (bands at 320 k-points) on 16 vCPUs (AMD EPYC), summing to 5.0 min.", "BoltzTraP2, band interpolation and Boltzmann transport (18 atoms, 9 bands, 604 irreducible k-points): 12 s on 4 vCPUs (AMD EPYC).", "Together these used 80 vCPU-minutes."]}}